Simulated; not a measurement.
{"formula": "ZnP2", "space_group": "P4_32_12", "property": "point defect", "of": {"defect": "O on P's site", "site": ["P", "8b", 0.0087, 0.0178, 0.374]}, "method": {"name": "HSE06 supercell at one k-point, with the atoms held where r²SCAN left them after a search in PBEsol, and corrected for its size", "program": "VASP 6.6.1, with our DFT code for the band gap and the permittivities, and pydefect 0.10.1 for the correction", "known_error": "Twenty donors' levels were 0.13 eV from measured ones on average, but the eight deeper than 0.1 eV were 0.3 off and the worst 1.2."}, "notes": ["Only the nearest neighbours are listed, so longer bonds may be left out.", "The remaining notes are on the crystal's structure and ground state.", "The gap in r²SCAN is typically 20 to 30% too narrow, by our tests."], "caution": "Some of these results are doubtful; see the notes after them.", "structure": {"cell": {"a": 5.059, "c": 18.432}, "sites": [["Zn", "8b", 0.1374, 0.3457, 0.1991], ["P", "8b", 0.0087, 0.0178, 0.374], ["P", "8b", 0.1808, 0.6967, 0.441]], "relaxed_in": "r²SCAN", "starting_structure": "a measured one from the Crystallography Open Database"}, "values": {"host_band_gap_eV": 2.15, "stable_charges": [1, 0, -1], "transition_levels": [{"charges": "+1/0", "above_valence_band_eV": 1.22, "below_conduction_band_eV": 0.92}, {"charges": "0/-1", "above_valence_band_eV": 1.28, "below_conduction_band_eV": 0.87}]}, "ground_state": {"method": "r²SCAN", "program": "our DFT code", "energy_above_hull_meV_per_atom": 0, "magnetic_order": "none"}, "notes_on_the_results": {"notes": ["Charges from +1 to −1 were calculated, in a supercell of 96 atoms whose images lie 10.1 Å apart. There, at one mean-value k-point, away from Γ, VASP relaxed ten defect structures with PBEsol, and then, with r²SCAN, the best at each charge that the defect held. A relaxation stops, often at its first step in the second functional, once it is predicted to gain under 4 meV more in the first or 8 meV in the second, and that gain is counted. One that runs out of steps may have up to 50 meV left. The size correction (after Kumagai and Oba) uses a static permittivity of 9.5 to 10.2 by axis. Of two sites it is on the one that is lowest at a charge of +1, by 0.29 eV in PBEsol. Its other charges were started only there, and on another site its levels may differ.", "VASP then ran HSE06 on three of the defect's structures and on the perfect cell, with the atoms held. Those are the states that were stable in r²SCAN or might become so, and the hybrid hasn't tested any other charge. The valence-band top is the perfect cell's highest level, moved by r²SCAN's step from its k-point to the true top, and the gap of 2.1 eV is HSE06's by our DFT code.", "As the Fermi level rises through the gap, the defect's charge goes from +1 to 0, then −1. (+1/0) lies 1.22 eV above the valence-band top and 0.92 eV below the conduction-band bottom. (0/−1) lies 1.28 eV above the valence-band top and 0.87 eV below the conduction-band bottom.", "Counting from the valence-band top, the study from r²SCAN's energies, in the same gap, has (+1/0) at 0.99 eV; (0/−1) at 1.31 eV.", "At a charge of +1, it has 2 P at 1.71 to 1.74 Å, where P had 2 P at 2.17 to 2.22 Å and 2 Zn at 2.38 Å (of which 2 Zn are now 2.98 to 3.09 Å away), and lies 0.5 Å off the site. At a charge of 0, with one unpaired electron and 62% of the atoms' spin on one P, it has 1 P at 1.66 Å and 2 Zn at 2.16 Å, where P had 2 P at 2.17 to 2.22 Å and 2 Zn at 2.38 Å (of which 1 P is now 2.96 Å away), and lies 0.5 Å off the site. At a charge of −1, it has 1 P at 1.65 Å and 2 Zn at 2.11 Å, where P had 2 P at 2.17 to 2.22 Å and 2 Zn at 2.38 Å (of which 1 P is now 2.95 Å away), and lies 0.8 Å off the site.", "The charge 0 is stable by only 0.03 eV, which is within this method's error, so it may not be stable at all."]}, "run_times": {"this_property": ["Our DFT code, r²SCAN single point (24 atoms, 32 k-points): 16 s on 4 vCPUs (AMD EPYC).", "Our DFT code, HSE06 single point with band energies (24 atoms, 36 k-points, bands at 1 k-point): 2.8 min on 16 vCPUs (AMD EPYC).", "Our DFT code, r²SCAN single point with band energies (24 atoms, 36 k-points, bands at 4 k-points): 17 s on 4 vCPUs (AMD EPYC).", "Our DFT code, r²SCAN DFPT Γ-point phonons, permittivity and Born charges with their ground state (24 atoms, 32 k-points, further k-points of its own for the field's response): 2.4 min on 16 vCPUs (AMD EPYC).", "pydefect, finite-size charge corrections, 11 runs: 2 to 3 s each on 4 vCPUs, summing to 28 s.", "Its runs, timed or not, include those on the perfect crystal, and the semilocal search for the defect's structures."]}}